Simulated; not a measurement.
{"material": "amorphous In₂O₃", "defect": "interstitial B", "method": "These results are calculated by density functional theory, in the hybrid HSE06 unless a key names another functional. The film is modelled by 6 periodic cells, with no surface, which were chosen from 8 for a low energy and a wide gap. First the learned potential PET-MAD-S 1.6 quenched them from the melt at about 60 K/ps, with springs to keep hot anions from pairing. r²SCAN then aged each by keeping whichever of over 100 local disturbances lowered it, and r²SCAN+rVV10 relaxed it to zero stress. Plain r²SCAN then relaxed its atoms once more. Each site is a random hollow of a cell. The film only relaxes about the defect, and isn't melted or annealed with it, so an impurity that was there during growth may be bonded otherwise. The search can move the defect by a bond or more, and to another place at each charge. Our plane-wave PAW DFT code relaxed each charge at fixed volume and spin, first in r²SCAN (500 eV) from distorted starts and from the neighbouring charges' structures, and then in HSE06 (450 eV) from the best of those, at the k-point (¼, ¼, ¼), with Γ too for the band edges. Spin–orbit coupling and zero-point motion are left out. Charged cells have Kumagai and Oba's correction, and vertical levels that of Gake et al., both in our own code, with the film's dielectric constants from perturbation theory in r²SCAN, at Γ in one to three of its cells.", "known_error": "In our tests, mostly on vacancies, H and main-group guests in oxides and nitrides, a site's thermodynamic level in HSE06 moved by 0.05 eV in VASP at the same structures (root mean square), by 0.2 in a cell four times as large, and by 0.2 with 60% more starts, which moved a mean of six sites by 0.1. Most hardly moved, and a few by 1 eV or more. Those starts moved HSE06's vertical levels by 0.4 eV, and formation energies in both HSE06 and r²SCAN by 0.2, apart from two sites in Si₃N₄. Where we compared them, HSE06's gaps of such cells lay from about 1.5 eV under measured ones (SiO₂ and AlN) to about 1 over (Nb₂O₅), so whether a level near an edge is in a real film's gap isn't settled.", "check_against_measurements": "In HSE06, eleven vertical levels in amorphous oxides were 0.9 eV from measured absorption, photoemission and detrapping energies (root mean square), which misses our bar of 0.6, though an absorption also has the attraction that these leave out. The error in a change was 1.2 eV, against 2.1 for predicting none. HSE06's thermodynamic levels in two silicate glasses failed against redox potentials in melts: under 80% of pairs were in order, and changes were worse than predicting none. A melt compensates each charge and these cells don't, and the errors follow the defect's charge, by about 1 eV for each unit.", "definitions": "A level is the Fermi level at which two relaxed charges are equal in energy, whatever barrier lies between them. A vertical level keeps the atoms of its first charge, and has no attraction between electron and hole. Each method's edges are its own highest filled and lowest empty levels of the same cell with nothing added. They can be tail states, and they and the film's own traps can lie on the miscoordinated atoms that a fast quench leaves. U is the level at which a charge gains an electron less that at which it loses one. It is given only at sites where every carrier is on or beside the defect, and the spin on the B changes in both steps with no bond between anions made or broken, so its mean needn't be the difference of the mean levels. A carrier counts as spread if under about half of it lies in a sphere of 15 atoms' volume. So small a cell can't hold a shallow, hydrogen-like state. A state with no unpaired electron is spin-restricted. Each method has its own state of each charge, which is the lowest that it found, except that one with a spread carrier has to be 0.7 eV lower to count, and one with a carrier trapped elsewhere 0.5 eV. Charges that weren't tried can be lower, as the film itself can trap further carriers. A bond is any contact within 0.45 Å of the covalent radii's sum that no third atom bridges at over 80°. Formation energies have the Fermi level at the method's own valence edge, and exchange atoms with α-rhombohedral B. They leave out what the glass itself gained, where undoing the defect shows a gain. If the B held all the change, its formal valence would be the charge.", "charges_tried": ["+3", "+2", "+1"], "sites": 6, "levels": [{"charges": "+3/+2", "above_valence_edge_in_hse06_ev": null, "below_conduction_edge_in_hse06_ev": null, "above_valence_edge_by_site_in_hse06_ev": [null, null, null, null, null, null], "notes_on_hse06": ["At all 6 sites there is no value, as a carrier is spread over the cell at charge +2."]}, {"charges": "+2/+1", "above_valence_edge_in_hse06_ev": null, "below_conduction_edge_in_hse06_ev": null, "above_valence_edge_by_site_in_hse06_ev": [null, null, null, null, null, null], "notes_on_hse06": ["At all 6 sites there is no value, as a carrier is spread over the cell at charge +2 and +1."]}], "states_in_hse06": [{"charge": "+3", "sites_where_it_is_the_lowest_of_the_charges_tried_somewhere_in_the_gap": 6, "sites_by_unpaired_electrons": {"0": 6}, "bonds_of_the_added_B": {"O": {"mean_number": 3.3, "mean_length_angstrom": 1.42}}, "formation_energy_in_r2scan_ev": {"mean": -7.46, "standard_deviation": 1.02, "sites": 6}}, {"charge": "+2", "sites_by_where_its_carriers_lie": {"some spread over the cell": 6}, "sites_where_it_is_the_lowest_of_the_charges_tried_somewhere_in_the_gap": 0}, {"charge": "+1", "sites_by_where_its_carriers_lie": {"some spread over the cell": 6}, "sites_where_it_is_the_lowest_of_the_charges_tried_somewhere_in_the_gap": 0}], "film": {"cells": 6, "atoms_in_a_cell": {"In": 42, "O": 63}, "atoms_of_all_its_cells_by_number_of_bonds_in_r2scan": {"In": {"4": 3, "5": 90, "6": 153, "7": 6}, "O": {"3": 90, "4": 288}}, "density_in_r2scan_rvv10_g_per_cm3": 7.04, "static_dielectric_constant_in_r2scan": 15.31, "electronic_dielectric_constant_in_r2scan": 4.63, "gap_in_hse06_ev": 2.12, "gap_in_r2scan_ev": 1.12, "cells_found_to_trap_one_hole_stably_with_nothing_added_in_hse06": "6 of 6", "level_of_that_hole_above_valence_edge_in_hse06_ev": {"mean": 0.68, "standard_deviation": 0.09, "sites": 6}, "cells_found_to_trap_one_electron_stably_with_nothing_added_in_hse06": "0 of 6"}, "run_times": ["a batch of r²SCAN relaxations in our DFT code, 88 runs (105 to 106 atoms): 16 to 1,225 s each on 16 vCPUs (AMD EPYC).", "a batch of r²SCAN single points in our DFT code, 6 runs (105 atoms): 11 to 14 s each on 16 vCPUs (AMD EPYC).", "a batch of HSE06 relaxations in our DFT code, 30 runs (105 to 106 atoms): 105 to 1,143 s each on 16 vCPUs (AMD EPYC).", "a batch of HSE06 single points in our DFT code, 6 runs (105 atoms): 35 to 50 s each on 16 vCPUs (AMD EPYC)."]}